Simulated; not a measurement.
{"formula": "CdIn2S4", "space_group": "Fd-3m", "property": "band gap under pressure", "method": {"name": "r²SCAN, from cells of slightly less and more volume with the shape and atoms relaxed, at 0 K", "program": "dft", "known_error": "In our tests of r²SCAN on nine mostly stiff crystals without moments, the gap's dE/d ln V was on average 1.0 eV from the measured one and its dE/dP 7 meV per GPa, though a soft crystal's error per GPa can be many times that."}, "notes": ["The remaining notes are on the crystal's structure and ground state.", "The gap in r²SCAN is typically 20 to 30% too narrow, by our tests."], "caution": "The crystal's structure or ground state is in some doubt; see the notes after the results.", "structure": {"origin_choice": 2, "cell": {"a": 10.919}, "sites": [["Cd", "8a", 0.125, 0.125, 0.125], ["In", "16d", 0.5, 0.5, 0.5], ["S", "32e", 0.2595, 0.2595, 0.2595]], "relaxed_in": "r²SCAN", "starting_structure": "a measured one from the Crystallography Open Database"}, "values": {"gap_slope_with_pressure_meV_per_GPa": 83.4, "gap_slope_with_log_volume_eV": -6.14, "least_direct_gap_slope_with_log_volume_eV": -6.73, "hydrostatic_bulk_modulus_GPa": 73.5}, "measured": ["The measured slope of the gap with pressure is about 70 meV/GPa, at room temperature, by optical absorption, on a single crystal (Ruiz-Fuertes et al., arXiv:0711.3702, 2007).", "The measured bulk modulus is 78 GPa (quoted by Krasnenko and Brik, arXiv:1310.3228, 2013).", "Crystals usually soften as they warm, so a modulus that is measured at room temperature tends to lie below the true one at 0 K.", "Measured: bulk modulus 78 GPa (powder, high-pressure X-ray diffraction)."], "ground_state": {"method": "r²SCAN", "program": "dft", "energy_above_hull_meV_per_atom": 0, "band_gap_eV": 1.76, "magnetic_order": "none"}, "notes_on_the_results": {"notes": ["With 2% less and more volume (steps of 0.02 in ln V), and the shape and atoms relaxed, the pressure changes by +1.54 and −1.40 GPa, which is a bulk modulus of 73.5 GPa.", "The r²SCAN gap changes by +124 meV when squeezed and by −121 meV when stretched, so dE/d ln V is −6.14 eV and dE/dP is 83.4 meV per GPa.", "The least direct gap changes by +136 meV when squeezed and by −133 meV when stretched, so its dE/d ln V is −6.73 eV and its dE/dP is 91.5 meV per GPa.", "The remaining notes are on the crystal's structure and ground state.", "Learned potentials relaxed some other structures of this formula and put them higher, and DFT didn't calculate them, so one may still be lower."]}, "run_times": {"this_property": ["r²SCAN relaxation in a fixed cell, 3 runs (14 atoms, 5×5×5 k-mesh): from 7 s (1 step) to 11 s (3 steps) on 16 vCPUs (AMD EPYC), summing to 26 s.", "r²SCAN single point with band energies, 3 runs (14 atoms, 3×3×3 k-mesh, bands at 10 k-points): 9 to 10 s each on 4 vCPUs (AMD EPYC), summing to 28 s.", "Together these used 8.8 vCPU-minutes."]}}